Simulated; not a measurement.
{"formula": "SmAlGe", "space_group": "I4_1md", "property": "Bader charges", "method": {"name": "r²SCAN, with Bader's analysis of the density", "program": "our DFT code", "known_error": "In our tests on ten compounds of lanthanides with 4f in the core, our DFT code's charge on the lanthanide was 0.03 to 0.08 e higher than VASP's, and no other element's differed by more."}, "notes": ["A Bader charge is not an oxidation state: in a salt it's usually smaller, and in an alloy it also counts how the atoms share the space.", "Our own script averages the atoms' charges, and gives any maximum of the density on a bond between two like atoms of a non-metal or metalloid to those atoms.", "Electrons between the atoms, as in an electride, count as an atom's unless the density has a maximum there.", "The remaining notes are on the crystal's structure and ground state.", "Sm is calculated as trivalent, with its 4f electrons held in the core, so their moment and levels are left out. Its PAW file is pslibrary's, regenerated with an added f projector that was set by agreement with VASP."], "caution": "The crystal's structure or ground state is in some doubt; see the notes after the results.", "values": {"mean_charges_e": {"Sm": 1.38, "Al": 1.04, "Ge": -2.42}, "mean_basin_volumes_Å3": {"Sm": 20.3, "Al": 13.2, "Ge": 31.3}}, "structure": {"cell": {"a": 4.212, "c": 14.609}, "sites": [["Sm", "4a", 0, 0, 0], ["Al", "4a", 0, 0, 0.4158], ["Ge", "4a", 0, 0, 0.5815]], "relaxed_in": "r²SCAN", "starting_structure": "a calculated one from the Materials Project"}, "ground_state": {"method": "r²SCAN", "program": "our DFT code", "energy_above_hull_meV_per_atom": 0, "magnetic_order_without_4f_moments": "none"}, "notes_on_the_results": {"notes": ["The remaining notes are on the crystal's structure and ground state.", "Learned potentials relaxed some other structures of this formula and put them higher, and DFT didn't calculate them, so one may still be lower."]}, "run_times": {"this_property": ["Our DFT code, r²SCAN single point with Bader charges (6 atoms, 800 k-points): 16 s on 4 vCPUs (AMD EPYC)."]}}